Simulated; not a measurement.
{"formula": "K2SrF6", "space_group": "P-1", "property": "effective masses", "method": {"name": "r²SCAN without spin–orbit coupling or phonons, as the bare bands' conductivity masses, averaged over each edge's carriers at 300 K", "program": "The DFT code and BoltzTraP2 26.3.1"}, "notes": ["A carrier's mass is the harmonic mean over directions.", "The distance to the next band is the least at one k-point, among the states within 0.1 eV of the edge.", "A density-of-states mass gives the effective density of states at 300 K, and can lie under the conductivity mass where a band isn't parabolic.", "Values are capped at 50 mₑ. A heavier mass is only rough, and the interpolation's noise can make it far too light.", "Coordinates of k are in the reciprocal axes of the conventional cell.", "The remaining notes are on the crystal's structure and ground state.", "The gap of a halide in r²SCAN is typically 25 to 35% too narrow, by our tests."], "caution": "Some of these results are doubtful; see the notes after them.", "values": {"electron_mass_mₑ": "over 50", "electron_masses_by_direction_mₑ": {"at 3° from [1−10]": 28, "at 27° from the normal to the bc plane": "over 50", "at 3° from the normal to the ab plane": "over 50"}, "electron_density_of_states_mass_mₑ": 31, "effective_density_of_conduction_states_at_300_K_per_cm3": 4.4e+21, "conduction_bottom_at": "zone-boundary point k = (0, 0.5, −0.5)", "distance_to_the_next_conduction_band_eV": "over 5", "hole_mass_mₑ": 7.7, "hole_masses_by_direction_mₑ": {"at 16° from [1−11]": 3.0, "at 9° from [111]": 22, "at 26° from [10−1]": "over 50"}, "hole_density_of_states_mass_mₑ": 20, "effective_density_of_valence_states_at_300_K_per_cm3": 2.2e+21, "valence_top_at": "near k = (0.07, −0.36, 0.14)", "distance_to_the_next_valence_band_eV": 0.01}, "structure": {"cell": {"a": 3.686, "b": 6.34, "c": 6.975, "alpha": 104.9, "beta": 98.69, "gamma": 106.64}, "sites": [["K", "2i", 0.1497, 0.3987, 0.7062], ["Sr", "1a", 0, 0, 0], ["F", "2i", 0.2045, 0.3044, 0.3226], ["F", "2i", 0.4167, 0.0832, 0.4516], ["F", "2i", 0.4062, 0.7664, 0.0622]], "relaxed_in": "r²SCAN", "starting_structure": "a calculated one from the Alexandria database"}, "ground_state": {"method": "r²SCAN", "program": "dft", "energy_above_hull_meV_per_atom": 75, "magnetic_order": "none"}, "notes_on_the_results": {"notes": ["The conduction band comes within 0.02 eV of its bottom at a point near k = (0.07, −0.36, 0.14) too.", "Electrons, whose edge lies at the zone-boundary point k = (0, 0.5, −0.5): 28.4 mₑ at 3° from [1−10], 190 at 27° from the normal to the bc plane and 810 at 3° from the normal to the ab plane, with a harmonic mean of 72. Their band comes within 0.02 eV of that edge at a point near k = (0.07, −0.36, 0.14), where the gap counts as direct. Their density-of-states mass, with all bands and valleys, is 31.1 mₑ. At the edge's own wavevector, the next band lies 6.67 eV higher. Among the states within 0.1 eV of the edge, that vertical distance falls to about 5.48 eV.", "Holes, whose edge lies at a point near k = (0.07, −0.36, 0.14): 2.98 mₑ at 16° from [1−11], 22.3 at 9° from [111] and 110 at 26° from [10−1], with a harmonic mean of 7.71. Their density-of-states mass, with all bands and valleys, is 19.5 mₑ. At the edge's own wavevector, the next band lies 0.16 eV lower. Among the states within 0.1 eV of the edge, that vertical distance falls to about 0.01 eV.", "HSE06 puts the valence top at zone-boundary point k = (0, 0, 0.5), so the holes' masses may differ from these."], "on_the_method": {"known_error": "We have no test on bands as narrow as its electrons' and holes', whose masses depend strongly on the functional, and whose real carriers often hop as small polarons."}}, "run_times": {"this_property": ["r²SCAN single point with band energies, 4 runs (9 atoms, 72 k-points): from 8 s (bands at 193 k-points) to 11 s (bands at 320 k-points) on 16 vCPUs (Intel Xeon), summing to 38 s.", "r²SCAN single point with band energies (9 atoms, 72 k-points, bands at 2 k-points): 13 s on 4 vCPUs (Intel Xeon).", "BoltzTraP2, band interpolation and Boltzmann transport (9 atoms, 8 bands, 465 irreducible k-points): 6 s on 4 vCPUs (AMD EPYC).", "Together these used 11 vCPU-minutes."]}}